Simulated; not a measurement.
{"formula": "Fe3Ni8", "space_group": "C2/m", "property": "magnetocrystalline anisotropy and orbital moments", "method": {"name": "r²SCAN with spin–orbit coupling, in the projected form, by second variation, summed by tetrahedra, without the spins' canting", "program": "dft", "known_error": "On 20 ferromagnetic metals in our tests, given their measured structures and orders, it had the measured easy direction for 16 and the anisotropy constant within a factor of two for 10, but another order can reverse its sign. r²SCAN has no unique form for spins that can tilt. On 60 random magnets with small cells, in the DFT code but with smearing, older PAW data and coarser k-meshes, the spin–orbit part in its multicollinear form, which we trust less, differed from the projected form's by a median of 21%, and had the other sign for 6."}, "notes": ["The anisotropy field is 2K/M, the magnetic hardness is √(K/μ₀M²), and the bound on the energy product is for a coercivity as large as that field.", "The anisotropy is for 0 K, and includes the dipolar energy. We haven't tested the orbital moments against measurements.", "An element's sites are numbered as they come in the structure.", "The remaining notes are on the crystal's structure and ground state.", "r²SCAN puts the magnetic metals Cr, Fe and Co too low in energy beside many of their compounds, so one that has been made can seem unstable, most of all where that element is among its competing phases.", "r²SCAN can give a metal moments that are too large, or that the real one lacks, and can choose the wrong order."], "structure": {"cell": {"a": 7.883, "b": 3.489, "c": 9.021, "beta": 105.44}, "sites": [["Fe", "2a", 0, 0, 0], ["Fe", "4i", 0.0934, 0, 0.6394], ["Ni", "4i", 0.1828, 0, 0.2709], ["Ni", "4i", 0.273, 0, 0.9098], ["Ni", "4i", 0.3654, 0, 0.5484], ["Ni", "4i", 0.4553, 0, 0.1827]], "relaxed_in": "r²SCAN", "starting_structure": "a calculated one from the Alexandria database"}, "values": {"anisotropy_constant_MJ_per_m3": 0.35, "anisotropy_energy_meV_per_magnetic_atom": 0.024, "easy_axis": "[3 0 −4]", "hard_axis": "[1 0 0.69]", "direction_is_clear_of_the_k_point_error": true, "anisotropy_field_T": 0.62, "magnetic_hardness_parameter": 0.47, "bound_on_the_energy_product_kJ_per_m3": 388, "spin_magnetisation_T": 1.41, "orbital_moments_μB": {"spins along [3 0 −4]": {"Fe1": 0.055, "Fe2": 0.055, "Ni1": 0.045, "Ni2": 0.043, "Ni3": 0.046, "Ni4": 0.049}, "spins along b": {"Fe1": 0.055, "Fe2": 0.054, "Ni1": 0.041, "Ni2": 0.043, "Ni3": 0.049, "Ni4": 0.049}}}, "ground_state": {"method": "r²SCAN", "program": "dft", "energy_above_hull_meV_per_atom": 33, "magnetic_order": "ferromagnetic"}, "notes_on_the_results": {"notes": ["Spin–orbit coupling is added to the collinear state by second variation. In r²SCAN the spin moments within atomic spheres are Fe1 3.12, Fe2 3.08, Ni1 0.74, Ni2 0.76, Ni3 0.73, Ni4 0.79 μB. The magnetic atoms are taken to be those of Fe1, Fe2, Ni1, Ni2, Ni3 and Ni4.", "The easiest direction is [3 0 −4]. Spins along b cost 0.0235 meV per magnetic atom more, and along [1 0 0.69], the hardest, 0.0410. The barrier between the first two is K = 0.346 MJ/m³, to within about 0.023 from the k-points and how they are summed.", "In meV per magnetic atom, the energy along b less that along [3 0 −4] is made of +0.0211 from spin–orbit coupling in second variation with smearing, +0.0027 from removing the smearing and −0.0002 from the dipolar fields between the atoms (without a sample's shape). Half the change in each element's spin–orbit energy is Fe +0.0021, Ni +0.0187. That splits what two elements cause together equally between them, and would add up to the first part if second order were exact.", "Orbital moments are means over a site's atoms, projected on orthogonalised (Löwdin) atomic orbitals, in second variation, and positive where parallel to the atom's spin.", "The dipolar part is summed over the spin density of the run without spin–orbit coupling. It leaves out each atom's field on itself, taking an atom to be all the points that lie nearest to it. With touching spheres as the atoms, it would be −0.0003 meV per magnetic atom, in place of −0.0002.", "In its projected form, r²SCAN sees the spin density only along the direction that is being tested, so a tilt of the spins away from that direction has no exchange field. Symmetry lets the spins cant when they lie along some of these directions. The projected form leaves out the energy of that canting, which can exceed the whole anisotropy, and reverse its sign.", "The finest k-mesh has 3,240 points. The directions' energies are summed on it by tetrahedra, which have no smearing but converge more slowly with the k-mesh. The density, the spin and orbital moments and the elements' shares have a Gaussian smearing of 0.1 eV. The PAW data and the cutoff, of 561 eV, are the defaults of the DFT code."]}, "run_times": {"this_property": ["r²SCAN single point (11 atoms, 405 k-points, spin-polarised): 72 s on 8 vCPUs (Intel Xeon).", "NumPy and SciPy, dipolar sum over the spin density: 8 s on 8 vCPUs (Intel Xeon).", "r²SCAN single point with force-theorem magnetic anisotropy, continued from the converged state (11 atoms, 405 k-points, 3,240-point k-mesh for the non-self-consistent bands, spin-polarised): 14 min on 8 vCPUs (Intel Xeon).", "Together these used 2.1 vCPU-hours."]}}